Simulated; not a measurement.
{"title": "On β-PbF₂(111), one Pb atom takes 1 OCH₃ in exchange for the surface's halide", "sort": "ligand exchange", "process": "A model of a step in thermal atomic layer etching. Materials and reagents are varied systematically, so this pair needn't be a known or workable etch.", "surface": "β-PbF₂(111). The reacting atom is one of the top Pb atoms, chosen for its low coordination. It starts with 7 F as neighbours, of which no F is terminal.", "notation": "Each energy is that of its equation's right side less the left, so it's negative where energy is released. What isn't in square brackets is a gas.", "series": [{"series": "On fluorides and fluorinated surfaces, a metal atom takes 1 OCH₃ in exchange for the surface's halide", "what_changes": "the surface", "here": "β-PbF₂(111)"}, {"series": "On the (111) face of a fluorite difluoride, a metal atom takes 1 OCH₃ in exchange for the surface's halide", "what_changes": "the compound", "here": "PbF₂"}, {"series": "On β-PbF₂(111), one Pb atom takes 1 of an anionic ligand in exchange for the surface's halide", "what_changes": "the ligand", "here": "OCH₃"}, {"series": "On β-PbF₂(111), one Pb atom takes one OCH₃ after another", "what_changes": "their number", "here": 1}], "method": {"slab": "The slab was cut from the crystal, at r²SCAN+rVV10's lattice, as a stoichiometric and nonpolar one whose ending the learned potential PET-MAD chose. Both its sides were relaxed in r²SCAN+rVV10 before its lowest atoms were held. For this record DFT relaxed all but the 18 held atoms of the slab's 81 (Pb₂₇F₅₄), in a periodic cell of 12.50 by 12.50 Å at 60° (1.35 nm²) that is 27.5 Å high.", "dft": "Plane-wave PAW DFT in our DFT code, with a cutoff of 570 eV (around which the plane waves fade out), the Γ point alone, Gaussian smearing of 0.02 eV and a dipole correction. Each gas is one molecule in a box, at the same cutoff. Structures were converged on r²SCAN+rVV10's own forces, to 0.03 eV/Å unless a doubt says otherwise, by our optimiser, in which a learned potential only chooses the next point. Each energy is then a single point with a search for lower electronic states, magnetic ones included. The values in HSE06-D3(BJ), rev-vdW-DF2, RPBE and ωB97M-V are such single points on r²SCAN+rVV10's structures, and not those methods' own minima or saddles. RPBE has no dispersion term, so can put a state that dispersion binds, as it does a large adsorbed molecule, far too high.", "search": "Each changed surface was searched with the potential PET-MAD-S 1.6, learned from r²SCAN without spin, with D3(BJ) added, in 144 to 528 relaxations from random starts, short hot dynamics, ligands placed anew and hops of anions. Only forms in which every ligand is whole and bonded to the reacting atom, and no other metal atom has moved by over 1.6 Å, were counted. Those counts include a deeper search, from new starts and with more moves of anions, for the surface without its Pb atom and 2 F. The vacancy was also searched without the limit on moves, which gained 0.1 eV at most. Molecules' shapes and spins were searched with the learned potential OrbMol-v2. DFT relaxed the lowest one or few of each, and its own lowest is given. A lower form may exist.", "crystal": "The bulk crystal is PbF₂ in the space group Fm-3m, relaxed in r²SCAN+rVV10, with a 6×6×6 mesh of k-points."}, "known_errors": ["This sort missed our check against the temperatures at which chlorosilanes and TiCl₄ begin to etch fluoride powders, which tests only an order. Over 17 cases, the energy of an atom's whole removal from one flat face in r²SCAN+rVV10 put 28 of 38 like pairs (74%) in the measured order, where the mark was 75% and chance gives 50%. Those cases rest on seven slabs, and no other ligand or sort of surface was tested.", "A search with twice the effort and another seed led DFT to a form of one of the changed surfaces over 0.1 eV lower in 11 of 46 repeated cases (by up to 1.33 eV). Those repeats were made without any deeper search. On halides, slabs with 1.5 to 2.1 times the atoms changed 12 cases' energies by 0.076 eV on average (2.1% of their mean size), and by at most 0.22. VASP, on the same structures and where it found the same total moments, changed 26 cases' energies by 0.035 eV on average (1.3% of their mean size), and by at most 0.18. A finer k-mesh changed 24 cases' energies by 0.007 eV on average (0.2% of their mean size), and by at most 0.08.", "With two or more ligands on the atom, one search alone can miss a far lower form. ", "Molecules and crystals passed our check of the changes between like cases, against measured or tabulated enthalpies, which include the vibrations that these energies lack. r²SCAN+rVV10's mean errors, with their shares of the enthalpies' mean size, were 0.17 eV (5%) for 19 sublimations of halides, 0.10 eV (9%) for 13 gaseous dimers and adducts, 0.31 eV (33%) for 9 gas reactions that each exchange two to four F for Cl (half of it from InF₃ alone) and 0.33 eV (35%) for 4 reactions that form gaseous acetylacetonates. In the first two groups its values mostly lie above the enthalpies. On r²SCAN+rVV10's structures the four shares were 4, 8, 50 and 52% in HSE06-D3(BJ); 11, 10, 39 and 46% in rev-vdW-DF2; 43, 42, 41 and 53% in RPBE; 4, 5, 35 and 24% in ωB97M-V.", "Energies are electronic ones, extrapolated to no smearing, with no zero-point, thermal or entropy terms and no spin–orbit coupling. They hold for this slab and coverage, and the slab's size wasn't varied for this case.", "These are differences between minima. No barrier was calculated, nor any decomposition of the ligands, and each gas is the one written molecule, though some would condense or form larger ones."], "doubts": ["Some of these results are doubtful; see the notes after them."], "values": [{"quantity": "energy to take up the last ligand from its acid", "definition": "[the starting surface] + CH₃OH → [the surface with 1 OCH₃ on its Pb atom and 1 F fewer] + HF", "eV": {"r²SCAN+rVV10": 0.52, "HSE06-D3(BJ)": 0.85, "rev-vdW-DF2": 1.09, "RPBE": 1.9, "ωB97M-V": 0.57}, "agreement": "The 4 methods with dispersion agree on the sign, and span 0.57 eV, or 110% of r²SCAN+rVV10's value. RPBE, without dispersion, has the same sign as r²SCAN+rVV10."}, {"quantity": "energy for the atom to leave with its ligands", "definition": "[the surface with 1 OCH₃ on its Pb atom and 1 F fewer] → [the surface without its Pb atom and 2 F] + PbF(OCH₃)", "eV": {"r²SCAN+rVV10": 2.76, "HSE06-D3(BJ)": 2.79, "rev-vdW-DF2": 2.62, "RPBE": 1.52, "ωB97M-V": 2.78}, "agreement": "The 4 methods with dispersion agree on the sign, and span 0.17 eV, or 6% of r²SCAN+rVV10's value. RPBE, without dispersion, has the same sign as r²SCAN+rVV10."}, {"quantity": "energy for the atom to leave as its plain halide", "definition": "[the starting surface] → [the surface without its Pb atom and 2 F] + PbF₂", "eV": {"r²SCAN+rVV10": 2.88, "HSE06-D3(BJ)": 3.24, "rev-vdW-DF2": 3.33, "RPBE": 2.96, "ωB97M-V": 2.92}, "agreement": "The 4 methods with dispersion agree on the sign, and span 0.45 eV, or 16% of r²SCAN+rVV10's value. RPBE, without dispersion, has the same sign as r²SCAN+rVV10."}, {"quantity": "energy of the whole removal from this site", "definition": "[the starting surface] + CH₃OH → [the surface without its Pb atom and 2 F] + PbF(OCH₃) + HF", "eV": {"r²SCAN+rVV10": 3.28, "HSE06-D3(BJ)": 3.63, "rev-vdW-DF2": 3.71, "RPBE": 3.42, "ωB97M-V": 3.35}, "agreement": "The 4 methods with dispersion agree on the sign, and span 0.43 eV, or 13% of r²SCAN+rVV10's value. RPBE, without dispersion, has the same sign as r²SCAN+rVV10."}, {"quantity": "energy of the whole removal from the bulk crystal", "definition": "[one Pb atom's share of the bulk crystal] + CH₃OH → PbF(OCH₃) + HF", "eV": {"r²SCAN+rVV10": 3.01, "HSE06-D3(BJ)": 2.89, "rev-vdW-DF2": 2.68, "RPBE": 1.89, "ωB97M-V": 2.98}, "agreement": "The 4 methods with dispersion agree on the sign, and span 0.33 eV, or 11% of r²SCAN+rVV10's value. RPBE, without dispersion, has the same sign as r²SCAN+rVV10."}, {"quantity": "energy to take up the last ligand from another reagent", "definition": "[the starting surface] + Si(CH₃)₃(OCH₃) → [the surface with 1 OCH₃ on its Pb atom and 1 F fewer] + SiF(CH₃)₃", "eV": {"r²SCAN+rVV10": -0.03, "HSE06-D3(BJ)": 0.34, "rev-vdW-DF2": 0.59, "RPBE": 1.29, "ωB97M-V": 0.05}, "agreement": "The 4 methods with dispersion lie on both sides of zero, and span 0.62 eV."}, {"quantity": "energy of the whole removal from this site by that reagent", "definition": "[the starting surface] + Si(CH₃)₃(OCH₃) → [the surface without its Pb atom and 2 F] + PbF(OCH₃) + SiF(CH₃)₃", "eV": {"r²SCAN+rVV10": 2.73, "HSE06-D3(BJ)": 3.12, "rev-vdW-DF2": 3.21, "RPBE": 2.81, "ωB97M-V": 2.84}, "agreement": "The 4 methods with dispersion agree on the sign, and span 0.48 eV, or 18% of r²SCAN+rVV10's value. RPBE, without dispersion, has the same sign as r²SCAN+rVV10."}], "notes": ["With 1 OCH₃, 1 of the surface's own F has gone to a new site, and that state's energy includes this, on which the methods can differ much."], "states": {"about": "All of these are r²SCAN+rVV10's, unless a key names another method. An atom's number is its place in the cell, and a bonded neighbour is any atom within about 1.3 times the sum of the covalent radii. A slab's gap and edges are those of the whole thin slab at its k-points, surface states and underside included, so they aren't the material's own. Where a molecule has no bound empty level, its LUMO is a state of its box. The dipole is the whole cell's, and is positive where its positive end is on top. Numbers differ from state to state. Positions are those of the reacting atom, its ligands and their bonded neighbours, or of the atoms around a vacancy, with the vacuum along +z.", "each": [{"state": "the starting surface", "formula": "Pb₂₇F₅₄", "bonded_neighbours_Å": {"Pb26": "F46 2.46, F64 2.48, F66 2.49, F72 2.50, F51 2.57, F37 2.57, F59 2.57"}, "bonds_that_tie_it_to_the_surface_Å": {"Pb26": [2.46, 2.48, 2.49, 2.5, 2.57, 2.57, 2.57]}, "bader_charges_e": {"Pb26": 1.61}, "gap_eV": {"r²SCAN+rVV10": 4.77, "HSE06-D3(BJ)": 5.63}, "band_edges_from_the_vacuum_eV": {"r²SCAN+rVV10": {"highest_filled": -6.68, "lowest_empty": -1.91}, "HSE06-D3(BJ)": {"highest_filled": -7.22, "lowest_empty": -1.59}}, "dipole_e_Å": 0.02, "positions_Å": "Pb26 4.16 7.22 13.39; F37 2.08 8.42 12.50; F46 4.16 7.21 10.93; F51 6.25 8.42 12.49; F59 4.17 4.81 12.49; F64 4.16 9.62 14.04; F66 2.08 6.01 14.03; F72 6.25 6.01 14.04"}, {"state": "the surface with 1 OCH₃ on its Pb atom and 1 F fewer", "formula": "Pb₂₇CH₃OF₅₃", "other_starts_relaxed_by_dft_lie_higher_by_eV": [0.07, 0.2, 0.2], "bonded_neighbours_Å": {"Pb26": "F51 2.25, F64 2.41, F71 2.42, F59 2.55, O81 2.35"}, "bonds_that_tie_it_to_the_surface_Å": {"Pb26": [2.25, 2.41, 2.42, 2.55]}, "ligands'_bonds_to_metal_atoms_Å": ["OCH₃: O81–Pb26 2.35, O81–Pb27 2.50"], "rise_from_its_starting_place_Å": 0.06, "bader_charges_e": {"Pb26": 1.51, "O81": -1.21, "sum over the ligands": -0.71}, "gap_eV": {"r²SCAN+rVV10": 4.21, "HSE06-D3(BJ)": 5.0}, "band_edges_from_the_vacuum_eV": {"r²SCAN+rVV10": {"highest_filled": -5.94, "lowest_empty": -1.73}, "HSE06-D3(BJ)": {"highest_filled": -6.52, "lowest_empty": -1.52}}, "dipole_e_Å": 0.4, "positions_Å": "Pb26 4.54 7.19 13.44; Pb27 6.26 10.72 13.20; F51 6.23 6.76 12.02; F59 4.17 4.84 12.54; F64 4.79 9.21 12.16; F71 6.19 5.75 14.47; O81 6.19 8.54 14.42; C82 6.32 8.44 15.82; H83 5.44 7.97 16.29; H84 6.44 9.43 16.28; H85 7.19 7.84 16.11"}, {"state": "CH₃OH", "formula": "CH₄O", "bonded_neighbours_Å": {"H1": "O2 0.96"}, "bader_charges_e": {"H1": 0.56, "O2": -1.11}}, {"state": "HF", "formula": "HF", "bonded_neighbours_Å": {"H1": "F2 0.92"}, "bader_charges_e": {"H1": 0.72, "F2": -0.72}}, {"state": "the surface without its Pb atom and 2 F", "formula": "Pb₂₆F₅₂", "other_starts_relaxed_by_dft_lie_higher_by_eV": [0.0, 0.25, 0.3, 0.65], "bonded_neighbours_Å": {"F50": "Pb20 2.33, Pb26 2.54, Pb12 2.54", "F45": "Pb12 2.37, Pb16 2.39, Pb5 2.52", "F58": "Pb25 2.28, Pb16 2.54, Pb19 2.54", "F63": "Pb26 2.42, Pb24 2.44", "Pb12": "F45 2.37, F35 2.44, F46 2.49, F50 2.54, F53 2.55, F48 2.58", "Pb26": "F53 2.32, F63 2.42, F42 2.43, F28 2.47, F50 2.54", "Pb16": "F45 2.39, F47 2.47, F58 2.54, F33 2.54, F48 2.55, F57 2.61", "Pb19": "F60 2.29, F57 2.37, F69 2.42, F62 2.50, F67 2.51, F58 2.54"}, "gap_eV": {"r²SCAN+rVV10": 4.49, "HSE06-D3(BJ)": 5.12}, "dipole_e_Å": 0.52, "positions_Å": "Pb12 6.17 8.35 10.04; Pb16 4.12 4.87 10.03; Pb19 6.11 3.58 13.36; Pb26 6.07 10.81 13.14; F45 4.17 7.19 10.60; F50 6.45 8.37 12.56; F58 3.92 4.55 12.54; F63 3.94 10.31 12.09"}, {"state": "PbF(OCH₃)", "formula": "PbCH₃OF", "other_starts_relaxed_by_dft_lie_higher_by_eV": [0.13], "bonded_neighbours_Å": {"Pb1": "F2 2.06, O3 2.07"}, "bader_charges_e": {"Pb1": 1.31, "F2": -0.73, "O3": -1.14}, "homo_lumo_gap_eV": {"r²SCAN+rVV10": 3.58, "HSE06-D3(BJ)": 4.41}, "positions_Å": "Pb1 6.44 9.44 7.30; F2 6.14 8.47 9.09; O3 8.23 8.48 6.88; C4 8.84 7.50 7.71; H5 8.27 7.31 8.62; H6 8.95 6.57 7.16; H7 9.84 7.84 7.99"}, {"state": "PbF₂", "formula": "PbF₂", "bonded_neighbours_Å": {"Pb1": "F2 2.04, F3 2.04"}, "bader_charges_e": {"Pb1": 1.42, "F3": -0.71}}, {"state": "Si(CH₃)₃(OCH₃)", "formula": "SiC₄H₁₂O", "bonded_neighbours_Å": {"Si1": "O14 1.65, C6 1.86, C10 1.87, C2 1.87"}, "bader_charges_e": {"Si1": 3.05, "C10": -0.73, "O14": -1.42}}, {"state": "SiF(CH₃)₃", "formula": "SiC₃H₉F", "bonded_neighbours_Å": {"Si1": "F2 1.61, C11 1.86, C3 1.86, C7 1.86"}, "bader_charges_e": {"Si1": 3.06, "F2": -0.88, "C11": -0.75}}]}, "notes_on_the_results": {"doubts": ["With a first anionic ligand this site rebuilds locally, which in three cases gained only 0.1 to 0.2 eV in r²SCAN+rVV10. The other methods probably differ mostly over that, and not over the exchange. The vacancy rebuilds likewise.", "Against the bulk crystal the vacancy costs 0.27 eV in r²SCAN+rVV10 but 0.74 in HSE06-D3(BJ), so its form may be peculiar to the former."]}, "run_times": ["r²SCAN+rVV10 relaxation in our DFT code, with the learned potential PET-MAD choosing the steps, 14 runs (78 to 85 atoms): 27 to 117 s each on 16 vCPUs (AMD EPYC).", "r²SCAN+rVV10 single point in our DFT code, with a search for lower electronic states, 14 runs (78 to 85 atoms): 44 to 95 s each on 16 vCPUs (AMD EPYC, Intel Xeon).", "search for low forms with the learned potential PET-MAD and D3(BJ), 5 runs (78 to 85 atoms): 880 to 4,477 s each on 16 vCPUs (AMD EPYC, Intel Xeon).", "search for low forms with the learned potential PET-MAD and D3(BJ) (81 atoms): 1,565 s on 32 vCPUs (AMD EPYC).", "rev-vdW-DF2 single point in our DFT code, with a search for lower electronic states, 4 runs (78 to 85 atoms): 28 to 46 s each on 16 vCPUs (AMD EPYC, Intel Xeon).", "RPBE single point in our DFT code, with a search for lower electronic states, 4 runs (78 to 85 atoms): 20 to 96 s each on 16 vCPUs (AMD EPYC, Intel Xeon).", "HSE06-D3(BJ) single point in our DFT code, with a search for lower electronic states, 2 runs (81 to 85 atoms): 15 to 18 s each on one H200.", "ωB97M-V single point in our DFT code, with a search for lower electronic states, 2 runs (81 to 85 atoms): 24 to 34 s each on one H200.", "search for a molecule's low forms with the learned potential OrbMol-v2, 6 runs (2 to 18 atoms): 9 to 34 s each on 8 vCPUs (AMD EPYC, Intel Xeon).", "r²SCAN+rVV10 relaxation of a molecule in our DFT code, with the learned potential OrbMol-v2 choosing the steps, 7 runs (2 to 18 atoms): 12 to 24 s each on 16 vCPUs (AMD EPYC).", "r²SCAN+rVV10 single point of a molecule in our DFT code, with a search for lower electronic states, 7 runs (2 to 18 atoms): 32 to 58 s each on 8 vCPUs (AMD EPYC).", "rev-vdW-DF2 single point of a molecule in our DFT code, with a search for lower electronic states, 6 runs (2 to 18 atoms): 18 to 36 s each on 8 vCPUs (AMD EPYC).", "RPBE single point of a molecule in our DFT code, with a search for lower electronic states, 6 runs (2 to 18 atoms): 9 to 18 s each on 8 vCPUs (AMD EPYC).", "HSE06-D3(BJ) single point of a molecule in our DFT code, with a search for lower electronic states, 5 runs (2 to 14 atoms): 19 to 38 s each on 8 vCPUs (AMD EPYC).", "ωB97M-V single point of a molecule in our DFT code, with a search for lower electronic states, 3 runs (2 to 6 atoms): 59 to 80 s each on 8 vCPUs (AMD EPYC).", "HSE06-D3(BJ) single point in our DFT code, with a search for lower electronic states, 2 runs (78 atoms): 215 to 240 s each on 16 vCPUs (AMD EPYC, Intel Xeon).", "ωB97M-V single point in our DFT code, with a search for lower electronic states, 2 runs (78 atoms): 527 to 696 s each on 16 vCPUs (AMD EPYC).", "a run of our DFT code that needed more memory, 2 runs (7 to 14 atoms): 47 to 55 s each on 8 vCPUs (AMD EPYC).", "ωB97M-V single point of a molecule in our DFT code, with a search for lower electronic states, 3 runs (7 to 18 atoms): 15 to 20 s each on one H200.", "HSE06-D3(BJ) single point of a molecule in our DFT code, with a search for lower electronic states (18 atoms): 10 s on one H200.", "r²SCAN+rVV10 single point of the bulk crystal in our DFT code, with a search for lower electronic states (3 atoms): 4 s on 16 vCPUs (AMD EPYC).", "rev-vdW-DF2 single point of the bulk crystal in our DFT code, with a search for lower electronic states (3 atoms): 3 s on 16 vCPUs (AMD EPYC).", "RPBE single point of the bulk crystal in our DFT code, with a search for lower electronic states (3 atoms): 3 s on 16 vCPUs (AMD EPYC).", "HSE06-D3(BJ) single point of the bulk crystal in our DFT code, with a search for lower electronic states (3 atoms): 36 s on 16 vCPUs (AMD EPYC).", "ωB97M-V single point of the bulk crystal in our DFT code, with a search for lower electronic states (3 atoms): 15 s on one H200."]}